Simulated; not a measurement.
{"formula": "Y3TaO7", "space_group": "C222_1", "property": "point defect", "of": {"defect": "interstitial H"}, "method": {"name": "DD-RSH-CAM supercell at one k-point, with the atoms held where r²SCAN left them after a search in PBEsol, and corrected for its size", "program": "VASP 6.6.1, with our DFT code for the band gap and the permittivities, and pydefect 0.10.1 for the correction", "known_error": "Hydrogen's levels were 0.13 eV from measured ones on average in eight semiconductors, though in wide gaps it came out deep where a shallow state is also seen."}, "notes": ["Charges from +1 to −1 were calculated, in a supercell of 66 atoms whose images lie 9.8 Å apart. There, at one mean-value k-point, away from Γ, VASP relaxed eleven defect structures with PBEsol, and then, with r²SCAN, the best at each charge that the defect held. A relaxation stops, often at its first step in the second functional, once it is predicted to gain under 4 meV more in the first or 8 meV in the second, and that gain is counted. One that runs out of steps may have up to 50 meV left. The size correction (after Kumagai and Oba) uses a static permittivity of 22 to 24 by axis.", "Only its likeliest places were calculated, so a lower one may have been missed. Only the nearest neighbours are listed, so longer bonds may be left out.", "The remaining notes are on the crystal's structure and ground state.", "In a wide-gap oxide of Ti, V, Nb, Ta, Mo or W, the gap in r²SCAN is typically 0 to 15% below the measured edge of absorption, by our tests."], "caution": "Some of these results are doubtful; see the notes after them.", "values": {"host_band_gap_eV": 6.51, "stable_charges": [1, -1], "transition_levels": [{"charges": "+1/-1", "above_valence_band_eV": 4.25, "below_conduction_band_eV": 2.25}]}, "structure": {"cell": {"a": 7.505, "b": 10.491, "c": 7.432}, "sites": [["Y", "4a", -0.0324, 0, 0], ["Y", "8c", 0.2328, 0.2675, 0.2579], ["Ta", "4a", 0.4982, 0, 0], ["O", "4b", 0, 0.1396, 0.25], ["O", "4b", 0, 0.433, 0.25], ["O", "4b", 0, 0.8712, 0.25], ["O", "8c", 0.1804, 0.3717, 0.5425], ["O", "8c", 0.2046, 0.3772, 0.9755]], "relaxed_in": "r²SCAN", "starting_structure": "a measured one from the Crystallography Open Database"}, "ground_state": {"method": "r²SCAN", "program": "our DFT code", "energy_above_hull_meV_per_atom": 0, "magnetic_order": "none"}, "notes_on_the_results": {"notes": ["VASP then ran DD-RSH-CAM on four of the defect's structures and on the perfect cell, with the atoms held. Those are the states that were stable in r²SCAN or might become so, and the hybrid hasn't tested any other charge. The valence-band top is the perfect cell's highest level, moved by r²SCAN's step from its k-point to the true top, and the gap of 6.5 eV is DD-RSH-CAM's by our DFT code. These values leave out spin–orbit coupling, which narrows the ground state's gap by 0.07 eV. DD-RSH-CAM's share of exact exchange falls from 100% at short range to 24% at long range, which is the inverse of the crystal's electronic permittivity, and is half way between at 0.3 Å. Where a band edge is made of d levels whose shell isn't full, DD-RSH-CAM's gap can be far too wide: by 1 to 3 eV in the monoxides from MnO to NiO (Liu et al., 2020, J. Phys.: Condens. Matter 32, 015502). In our tests it is 0.7 eV too wide in TiO₂, whose shell is empty, and in LiCoO₂, whose cobalt has no moment, it is 6.5 eV where HSE06 gives 4.2.", "As the Fermi level rises through the gap, the defect's charge goes from +1 to −1. (+1/−1) lies 4.25 eV above the valence-band top and 2.25 eV below the conduction-band bottom. It takes more than one electron at once (negative U), and there the charge 0 lies 0.99 eV higher.", "Counting from the valence-band top, the study from r²SCAN's energies, in HSE06's gap of 5.1 eV, has (+1/−1) at 3.20 eV. That puts (+1/−1) 1.95 eV below HSE06's conduction-band bottom.", "At a charge of +1, it has 1 O at 0.99 Å. At a charge of −1, it has 2 Ta at 1.97 Å, 5 O at 2.16 to 2.34 Å and 1 Y at 2.59 Å.", "Another form of this crystal is 1 meV per atom lower, so this one may be unstable to a distortion that this supercell can't hold."]}, "run_times": {"this_property": ["Our DFT code, r²SCAN DFPT permittivity and Born charges with their ground state (22 atoms, 36 k-points, further k-points of its own for the field's response): 12 s on 16 vCPUs (AMD EPYC).", "Our DFT code, RPA@r²SCAN dielectric matrix at one q-point with its ground state (22 atoms, 2 k-points, 1,220 empty bands, 150 eV screening cutoff): 26 s on 16 vCPUs (AMD EPYC).", "Our DFT code, DD-RSH-CAM single point (22 atoms, 3×3×3 k-mesh): 50 s on 16 vCPUs (AMD EPYC).", "Our DFT code, DD-RSH-CAM's screened stand-in single point with band energies (22 atoms, 3×3×3 k-mesh, bands at 4 k-points): 1.7 min on 16 vCPUs (AMD EPYC).", "Our DFT code, r²SCAN single point (22 atoms, 36 k-points): 15 s on 4 vCPUs (AMD EPYC).", "Our DFT code, HSE06 single point with band energies (22 atoms, 3×3×3 k-mesh, bands at 4 k-points): 82 s on 16 vCPUs (AMD EPYC).", "Our DFT code, r²SCAN single point with band energies (22 atoms, 64 k-points, bands at 4 k-points): 20 s on 4 vCPUs (AMD EPYC).", "Our DFT code, r²SCAN DFPT Γ-point phonons, permittivity and Born charges with their ground state (22 atoms, 36 k-points, further k-points of its own for the field's response): 81 s on 16 vCPUs (AMD EPYC).", "pydefect, finite-size charge corrections, 21 runs: 2 to 4 s each on 4 vCPUs, summing to 55 s.", "Its runs, timed or not, include those on the perfect crystal, and the semilocal search for the defect's structures."]}}